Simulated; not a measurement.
{"formula": "Eu", "space_group": "P6_3/mmc", "property": "a calculation that gave no result", "of": {"calculation": "the spins' linear response", "settings": {"transition": "Néel", "functional": "r2SCAN+U"}}, "method": {"name": "the spins' linear response, for the crystal as relaxed in r²SCAN", "program": "dft"}, "notes": ["The remaining notes are on the crystal's structure and ground state.", "r²SCAN puts Eu's filled 4f levels too high, which narrows the gap of a compound of divalent Eu or closes it, and its volume can be 5% too small.", "r²SCAN can choose the wrong magnetic order in a metal."], "caution": "The crystal's structure or ground state is in some doubt; see the notes after the results.", "structure": {"cell": {"a": 3.943, "c": 6.345}, "sites": [["Eu", "2c", "1/3", "2/3", 0.25]], "relaxed_in": "r²SCAN", "starting_structure": "a calculated one from the Materials Project"}, "ground_state": {"method": "r²SCAN", "program": "dft", "energy_above_hull_meV_per_atom": 7, "magnetic_order": "antiferromagnetic"}, "notes_on_the_results": {"notes": ["The calculation in r²SCAN+U (U = 5.4 eV on Eu) gave no ordering temperature. The response couldn't be completed, as happens where a moment dies on the finer mesh or the state is unstable, so there are no values.", "The remaining notes are on the crystal's structure and ground state.", "The crystal's relaxation began in space group Cmcm with 2 atoms in the primitive cell, and ended within 0.03 Å of the higher symmetry of space group P6_3/mmc.", "In its magnetic order, a distortion shifts atoms by up to 0.08 Å, which is averaged out in the structure that is given.", "r²SCAN puts another form of this element lower, and its energy above the hull is measured from that."]}, "run_times": {"this_calculation": ["r²SCAN+U single point (4 atoms, 98 k-points, spin-polarised, light settings): 11 s on 4 vCPUs (AMD EPYC).", "r²SCAN+U single point with exchange couplings, stopped by an error (4 atoms, 676 k-points, spin-polarised): 2.0 min on 16 vCPUs (AMD EPYC).", "Together these used 32 vCPU-minutes."]}}